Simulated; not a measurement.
{"formula": "Ag2HgSiS4", "space_group": "I-42m", "property": "electronic permittivity and Born charges", "method": {"name": "HSE06 perturbation theory, with the ions held, on the structure from r²SCAN", "program": "dft", "known_error": "In our tests of HSE06 on 19 crystals without moments, the electronic permittivity was typically 2% from the measured one, and at worst 35% too low."}, "notes": ["The structure's stability wasn't tested in HSE06.", "The values leave out spin–orbit coupling.", "The remaining notes are on the crystal's structure and ground state.", "r²SCAN puts Cu's and Ag's filled d levels too high, so such a compound's gap is typically 0.6 to 1.1 eV too narrow, and can close."], "caution": "Some of these results are doubtful; see the notes after them.", "structure": {"cell": {"a": 5.566, "c": 11.575}, "sites": [["Ag", "4d", 0, 0.5, 0.25], ["Hg", "2a", 0, 0, 0], ["Si", "2b", 0, 0, 0.5], ["S", "8i", 0.2155, 0.2155, 0.3873]], "relaxed_in": "r²SCAN", "starting_structure": "a calculated one, made by putting other elements into a structure from the Materials Project or the Crystallography Open Database and relaxing it with the learned potential PET-OMat"}, "values": {"electronic_permittivity": null, "refractive_index": null, "principal_refractive_indices": null, "birefringence": null, "reflectance_below_the_gap": null, "electronic_polarisability_Å3_per_formula_unit": null, "electronic_permittivity_tensor": null, "born_charges_e": null}, "ground_state": {"method": "r²SCAN", "program": "dft", "energy_above_hull_meV_per_atom": 10, "magnetic_order": "none"}, "notes_on_the_results": {"notes": ["The numbers that follow are only as calculated, and are too unsure to count as results. The response to a field didn't converge with the k-points of our usual mesh, and no finer one was run.", "Electronic permittivity ε∞, with the ions held: 6.15 in the plane of a and b and 5.75 along c, with a mean of 6.01. Well below the gap and above the vibrations, the mean gives a refractive index of 2.452, and the birefringence is 0.082, with the lower index for a field along c.", "Born charges in e, as means over directions: Ag +1.12, Hg +2.67 (principal values +1.78, +3.12 and +3.12), Si +2.95 (principal values +2.41, +3.22 and +3.22), S −1.96 (principal values −3.08, −1.55 and −1.26).", "Where the gap without exact exchange is narrow or closed, as it is here, HSE06's electronic permittivity can be far off.", "The remaining notes are on the crystal's structure and ground state.", "The crystal lies 10 meV per atom above another structure of this formula, one built by analogy with a form of Cu₂HgSiS₄, in space group Pmn2_1."]}, "run_times": {"this_property": ["HSE06 single point (8 atoms, 75 k-points): 21 s on 16 vCPUs (AMD EPYC).", "HSE06 DFPT permittivity and Born charges with their ground state (8 atoms, 75 k-points): 6.4 min on 16 vCPUs (AMD EPYC).", "Together these used 1.8 vCPU-hours."]}}